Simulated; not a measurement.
{"formula": "SmMn6Sn6", "space_group": "P6/mmm", "property": "orbital make-up of the electronic states", "method": {"name": "r²SCAN, with Löwdin's projections of the states", "program": "our DFT code", "known_error": "In our tests on 61 crystals, our DFT code and VASP agreed within 0.05 eV on a centre and 1 point on a share nine times in ten, but another choice of orbitals often changes a share by 10 to 60% of itself, and typically moves a centre by 0.1 eV, or by 0.3 for an early metal's d and 0.7 for a metal's p."}, "notes": ["Our DFT code projects the states on free atoms' orbitals, made orthogonal by Löwdin's method, and our own script averages over energy, so counts and shares are approximate.", "A shell's centre is the mean energy of the middle 80% of its filled states, over all its element's atoms, and its marks are the means around their 10% and 90% points. Its count includes its share of the bonds, so a formally empty shell has one too.", "Energies are from the Fermi level, and states are counted down to −12 eV, or −17 for Sm 5d, Sn 5s and Sn 5p. A shell may have gaps between its marks, so its centre is a mean and needn't be a level. Weight in a distant band can pull a mark far out, and the centre too.", "Densities of states are of both spins, and are converged to about 5%, except beside narrow peaks and in dips. Those at the Fermi level are averaged over about 0.1 eV, so beside a steep edge they take in its tail.", "The rest of the states lies in shells that aren't named, such as most elements' outer s, or in no orbital, as between the atoms. Most metals' empty p shells aren't projected on, so their neighbours' counts and shares take in part of that weight.", "The d shell of Sm is wide enough to take in part of the neighbours' states, so its weight in the filled states and at the Fermi level can be too high.", "These states are calculated without spin–orbit coupling, which would split Sn 5p.", "The remaining notes are on the crystal's structure and ground state.", "Sm is calculated as trivalent, with its 4f electrons held in the core, so their moment and levels are left out. Its PAW file is pslibrary's, regenerated with an added f projector that was set by agreement with VASP.", "The ground state's values with spin–orbit coupling are our DFT code's without it, plus the changes that VASP finds in r²SCAN, since our DFT code can't add it with our PAW files that hold 4f electrons in the core.", "r²SCAN can give a metal moments that are too large, or that the real one lacks, and can choose the wrong order.", "r²SCAN's large moments on Mn made several metals' volumes over 5% too large in our tests."], "caution": "The crystal's structure or ground state is in some doubt; see the notes after the results.", "values": {"filled_shells": {"Sm 5d": {"electrons_per_atom": 2.5, "centre_eV": -2.45, "lower_mark_eV": -7.2, "upper_mark_eV": -0.4}, "Mn 3d": {"electrons_per_atom": 5.6, "centre_eV": -3.04, "lower_mark_eV": -4.4, "upper_mark_eV": -1.1}, "Sn 5s": {"electrons_per_atom": 1.5, "centre_eV": -7.68, "lower_mark_eV": -10.0, "upper_mark_eV": -2.9}, "Sn 5p": {"electrons_per_atom": 3.0, "centre_eV": -3.19, "lower_mark_eV": -6.8, "upper_mark_eV": -0.9}}, "states_at_the_fermi_level_per_eV_per_atom": 0.55, "mean_states_per_eV_per_atom_in_ranges_from_the_fermi_level": {"−1.5 to 0 eV": 0.55, "−0.3 to 0 eV": 0.48, "0 to 0.3 eV": 0.89, "0 to 1.5 eV": 0.62}, "shares_at_the_fermi_level_percent": {"Mn 3d": 53, "Sn 5p": 24, "Sm 5d": 9, "Sn 5s": 5, "the rest": 9}, "states_at_the_fermi_level_per_eV_per_atom_of_its_element": {"Sm 5d": 0.68, "Mn 3d": 0.63, "Sn 5s": 0.057, "Sn 5p": 0.28}}, "structure": {"cell": {"a": 5.715, "c": 9.17}, "sites": [["Sm", "1a", 0, 0, 0], ["Mn", "6i", 0.5, 0, 0.2472], ["Sn", "2c", "1/3", "2/3", 0], ["Sn", "2d", "1/3", "2/3", 0.5], ["Sn", "2e", 0, 0, 0.3374]], "relaxed_in": "r²SCAN", "starting_structure": "a calculated one from the Materials Project"}, "ground_state": {"method": "r²SCAN", "program": "our DFT code", "energy_above_hull_meV_per_atom": 7, "magnetic_order_without_4f_moments": "ferromagnetic", "kind_of_order_is_decided_in_this_method": false}, "notes_on_the_results": {"notes": ["Within 1.5 eV of the Fermi level the density of states, per eV and atom and averaged over about 0.1 eV, is highest (1.02) at +0.20 eV. It stays above half of that from −0.08 to +0.47 eV. Within 1.5 eV of the Fermi level it is lowest (0.35) at +0.75 eV.", "The remaining notes are on the crystal's structure and ground state.", "The magnetic order is undecided, since the lowest states are too close to rank with confidence."]}, "run_times": {"this_property": ["Our DFT code, r²SCAN single point with density of states (13 atoms, 196 k-points, 1,183-point k-mesh for the density of states, spin-polarised): 46 s on 16 vCPUs (AMD EPYC)."]}}